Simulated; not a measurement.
{"formula": "MoRh", "space_group": "Pmma", "property": "core-level shift in X-ray photoemission", "of": {"line": "Rh 3d", "reference": "rhodium, in space group 225"}, "method": {"name": "r²SCAN without spin–orbit coupling, with a core electron lifted to the Fermi level on one atom in a supercell of 32 atoms, and the valence electrons relaxed (ΔSCF). Our own script subtracts the reference crystal's result", "program": "VASP 6.6.1", "known_error": "In our tests on 43 lines of metals it missed the measured shifts by 0.3 eV on average, and Pd's and Pt's in intermetallics were about 0.6 too high."}, "notes": ["A positive shift is a higher binding energy than the reference's. The initial-state part is from the level's depth in the ground state, and the screening part is positive where the hole is screened less well than in the reference. Satellites, vibrations and surfaces are left out.", "The level's depth is from the crystal's own cell, and the screening part from two runs of the supercell with the same settings, with the hole and without. There the hole's atom is a species of its own, and the others may have softer PAW files.", "The reference was calculated at its measured structure."], "structure": {"cell": {"a": 4.406, "b": 2.734, "c": 4.807}, "sites": [["Mo", "2e", 0.25, 0, 0.1709], ["Rh", "2f", 0.25, 0.5, 0.6738]], "relaxed_in": "r²SCAN", "starting_structure": "a calculated one from the Materials Project"}, "values": {"binding_energy_from_the_fermi_level_eV": 307.28, "binding_energy_shift_eV": 0.08, "initial_state_part_eV": -0.15, "screening_part_eV": 0.23, "counted_from": "the Fermi level", "reference_counted_from": "the Fermi level"}, "ground_state": {"method": "r²SCAN", "program": "our DFT code", "energy_above_hull_meV_per_atom": 0, "magnetic_order": "none"}, "run_times": {"this_property": ["VASP, r²SCAN ground state with its core levels, 2 runs: 19 s (1 atom, 25×25×25 k-mesh) and 2.2 min (4 atoms, 3,520 k-points) on 16 vCPUs.", "VASP, r²SCAN ΔSCF core-level binding energy from a ground state and a core-hole run, 2 runs (4×4×4 k-mesh): 7.0 min (27 atoms) and 9.5 min (32 atoms) on 16 vCPUs.", "Together these used 5.1 vCPU-hours.", "Its runs, timed or not, include those on its reference."]}}